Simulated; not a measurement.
{"formula": "MnF2", "space_group": "P4_2/mnm", "property": "the electronic permittivity and Born charges in a chosen functional, on the same structure", "method": {"name": "the electrons' response, starting from the crystal as relaxed in r²SCAN+U (U = 1.7 eV on Mn)", "program": "our DFT code", "settings": {"functional": "pbesol"}, "run_in": "PBEsol", "as_run": ["Our DFT code calculated the response to a field by perturbation theory in PBEsol, on the structure from r²SCAN+U, in its magnetic order."], "by_quantity": ["birefringence: PBEsol, on the structure from r²SCAN+U, of the electrons alone, at long wavelengths; in size", "electronic permittivity: PBEsol, on the structure from r²SCAN+U", "refractive index: PBEsol, on the structure from r²SCAN+U, of the electrons alone, at long wavelengths"], "in_general": "Perturbation theory in the chosen functional, with no U, gives the electrons' response to a uniform field, with local fields and exchange and correlation. The structure and magnetic order stay the ground state's, so a difference between functionals is the electrons' alone. Against about 20 crystals' measurements, the mean permittivity in PBEsol was typically 10% high, in r²SCAN 4% high and in HSE06 2% off, more at narrow gaps. Our DFT code, or in a repeat VASP, gives the permittivity and the Born charges, and our own scripts impose the crystal's symmetry and the charges' sum rule, and take square roots for the indices."}, "structure": {"cell": {"a": 4.887, "c": 3.319}, "sites": [["Mn", "2a", 0, 0, 0], ["F", "4f", 0.3051, 0.3051, 0]], "relaxed_in": "r²SCAN+U (U = 1.7 eV on Mn)", "starting_structure": "a measured one from the Crystallography Open Database"}, "values": {"electronic_permittivity_in_PBEsol": 2.96, "refractive_index_in_PBEsol": 1.721, "birefringence_in_PBEsol": 0.004}, "notes_on_the_results": {"notes": ["Our DFT code calculated the response to a field by perturbation theory in PBEsol, on the structure from r²SCAN+U, in its magnetic order.", "Electronic permittivity ε∞, with the ions held: 2.97 in the plane of a and b and 2.95 along c, with a mean of 2.96. Well below the gap and above the vibrations, the mean gives a refractive index of 1.721, and the birefringence is 0.004, with the lower index for a field along c.", "Born charges in e, as means over directions: Mn +2.46 (principal values +2.12, +2.58 and +2.68), F −1.23 (principal values −1.68, −1.34 and −0.67)."]}, "run_times": {"this_calculation": ["Our DFT code, PBEsol single point (6 atoms, 175 k-points, spin-polarised): 4 s on 4 vCPUs (Intel Xeon).", "Our DFT code, PBEsol DFPT permittivity and Born charges with their ground state (6 atoms, 175 k-points, 288-point k-mesh for the field's response in a reduced basis, spin-polarised): 1.9 min on 4 vCPUs (Intel Xeon).", "Together these used 7.7 vCPU-minutes."]}}